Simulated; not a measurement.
{"formula": "Ni2MnSn", "space_group": "Fm-3m", "property": "relaxed structure and ground state", "method": {"name": "r²SCAN", "program": "VASP 6.6.1", "in_general": "The crystal is relaxed with density functional theory in VASP, a plane-wave PAW code, using r²SCAN, a meta-GGA functional, with spin. DFT starts from a learned potential's guess (PET-MAD or PET-OMat) where that lies near the starting structure, and from the starting structure too where the guess goes far. A few collinear magnetic orders are tried wherever a moment survives, and the relaxation keeps the starting symmetry unless such an order lowers it. All this is at 0 K, for perfectly ordered crystals, without zero-point energy, spin–orbit coupling, a Hubbard U or long-range dispersion forces. VASP gives the energies, forces and stresses, and our own optimiser moves the atoms and the cell, with the stress corrected for the finite cutoff.", "caveats": ["Grey tin, the reference for Sn, really lies about 0.02 eV per atom below white tin, the metal (Mehl et al., arXiv:2010.07168), and r²SCAN makes that 0.13. So a metal's formation energy can be about 0.1 eV too high for each Sn atom, as our fit to measured intermetallics also finds, with a wide scatter. That changes its energy above competing phases only as far as elemental Sn is one of those competing phases.", "In our tests r²SCAN made most magnetic metals' net moments too large, a few by over half. A weak moment can be several times too large, and even a large one may not be real."]}, "notes": ["Grey tin, the reference for Sn, really lies about 0.02 eV per atom below white tin, the metal (Mehl et al., arXiv:2010.07168), and r²SCAN makes that 0.13. So a metal's formation energy can be about 0.1 eV too high for each Sn atom, as our fit to measured intermetallics also finds, with a wide scatter. That changes its energy above competing phases only as far as elemental Sn is one of those competing phases.", "In our tests r²SCAN made most magnetic metals' net moments too large, a few by over half. A weak moment can be several times too large, and even a large one may not be real."], "structure": {"cell": {"a": 6.021}, "sites": [["Ni", "8c", 0.25, 0.25, 0.25], ["Mn", "4a", 0, 0, 0], ["Sn", "4b", 0.5, 0.5, 0.5]], "relaxed_in": "r²SCAN", "starting_structure": "a measured one from the Crystallography Open Database", "before_relaxation": {"space_group": "Fm-3m", "cell": {"a": 6.06}, "sites": [["Ni", "8c", 0.25, 0.25, 0.25], ["Mn", "4a", 0, 0, 0], ["Sn", "4b", 0.5, 0.5, 0.5]]}}, "values": {"volume_Å3_per_atom": 13.64, "density_g_per_cm3": 8.86, "formation_energy_eV_per_atom": -0.234, "cohesive_energy_eV_per_atom": 4.16, "band_gap_eV": 0.0, "magnetic_order": "ferromagnetic", "net_spin_moment_μB_per_formula_unit": 4.42, "largest_atomic_spin_moment_μB": 3.85}, "measured": ["Measured at an unlisted temperature: a = 6.060 Å (Physica Status Solidi, Sectio A: Applied Research 76, K117, 1983; COD 1537755). The relaxed volume is 1.9% smaller."], "notes_on_the_results": {"notes": ["Relaxed Ni₂MnSn: space group Fm-3m, 4 atoms in the primitive cell, 13.64 Å³ per atom, 8.86 g/cm³", "Neighbours: Ni has 4 Sn at 2.61 Å, 4 Mn at 2.61 Å and 6 Ni at 3.01 Å. Mn has 8 Ni at 2.61 Å and 6 Sn at 3.01 Å. Sn has 8 Ni at 2.61 Å and 6 Mn at 3.01 Å.", "Formation energy: −0.234 eV per atom, from ferromagnetic fcc Ni (space group Fm-3m), antiferromagnetic δ-Mn (space group Im-3m, lower in r²SCAN than its usual form) and grey Sn (space group Fd-3m).", "Cohesive energy: 4.16 eV per atom, from free atoms. The elements' own are Ni 4.63, Mn 3.23, Sn 3.22. These all leave out spin–orbit coupling, which usually lowers a free atom's energy more than a bound one's, and so would probably lower the crystal's cohesive energy by up to about 0.12 eV per atom.", "Magnetism: ferromagnetic, with a net moment of 4.42 μB per formula unit (μ₀M = 0.944 T). The moments within atomic spheres, whose radii are about 0.4 of each atom's shortest bond and so grow with it, are Ni 0.29, Mn 3.85 μB.", "This is the lowest state found from six collinear starts. On the structure relaxed from parallel spins, rougher runs with fewer k-points give the states these energies in meV per Mn, by the share of Mn–Mn pairs that are opposed: parallel, 0; 1/4 at 4.26 Å and half at 6.03 Å, +34; half at 4.26 Å and all at 6.03 Å, +72; 2/3 at 4.26 Å and 1/3 at 6.03 Å, +79. With each relaxed and with the full k-points, the best other state of short period lies 81 meV per Mn higher. An order that turns over less often, as with two layers up and two down, or unevenly, as with one spin in four, lies closer to parallel spins, at +36 meV per Mn with the full k-points, but isn't counted as the best other state. The list leaves out further states, from +121 up.", "Band gap (r²SCAN): none, so it is a metal. The density of states at the Fermi level, averaged over about 0.1 eV, is 0.50 per eV per atom. Its spin polarisation is 21%, in favour of the minority spin."]}, "run_times": {"this_calculation": ["VASP, r²SCAN single point, 7 runs (spin-polarised, light settings): from 67 s (4 atoms, 5×5×5 k-mesh) to 35 min (16 atoms, 128 k-points) on 4 vCPUs, summing to 62 min.", "VASP, r²SCAN single point, 3 runs (spin-polarised): from 7.5 min (8 atoms, 500 k-points) to 27 min (16 atoms, 256 k-points) on 16 vCPUs, summing to 42 min.", "The learned potential PET-OMat, finite-difference Hessian to precondition DFT's relaxation, 5 runs: from 8 s to 11 s (both of those: 4 atoms) on 4 vCPUs, summing to 46 s.", "VASP, r²SCAN relaxation (4 atoms, 7×7×7 k-mesh, spin-polarised, 2 steps): 5.6 min on 4 vCPUs (Intel Xeon).", "VASP, r²SCAN relaxation, 4 runs (spin-polarised): from 3.6 min (4 atoms, 2,000 k-points, 2 steps) to 42 min (16 atoms, 98 k-points, 6 steps) on 16 vCPUs, summing to 71 min.", "VASP, r²SCAN single point with band energies (4 atoms, 2,000 k-points, bands at 83 k-points, spin-polarised): 4.5 min on 16 vCPUs (AMD EPYC).", "Together these used 36 vCPU-hours."]}}